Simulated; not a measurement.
{"formula": "VS3", "space_group": "P2_1/m", "property": "lattice thermal conductivity", "of": {"temperature_K": 600}, "method": {"name": "the phonons' Boltzmann equation with three-phonon, four-phonon and isotope scattering but none by spins, and wave-like tunnelling between branches, on forces from r²SCAN+rVV10", "program": "The DFT code, phono3py 4.13 and FourPhonon 1.3, with our own scripts for the force constants", "known_error": "In our test of r²SCAN+rVV10 near 300 K on 14 crystals of layers or chains, and none of molecules, it was typically a factor of 1.4 from the measured value, and mostly too high. None of those was a metal or a magnet, or held hydrogen."}, "notes": ["The conductivity is a mean over directions, for the perfect lattice as it is at 0 K, whether or not that survives to this temperature.", "The force constants were fitted to the forces in 86 randomly displaced supercells, with Born charges found by perturbation theory with PBEsol+U, on the crystal as relaxed in that, with a U of 2.4 eV on V.", "Across weak bonds the value is the least sure: in three layered crystals, other random supercells moved it by 11 to 24%, and the ratio of the best direction to the worst by up to 37%.", "The strongest bonds set the cubic forces' share, which says little of a loosely held atom.", "The carriers' medians are weighted by the heat that each mode carries, and that of the free path needn't be the product of the other two. These medians follow whichever modes still carry the heat, so more scattering can raise them.", "The carriers' speed along a direction is only its part that way, and the figures that name no direction are of the mean.", "Branches are counted from the lowest at each wavevector.", "The phonons' mesh has 1,309 wavevectors, and a listed mode's share of the heat is that of all its equivalent wavevectors together. The modes nearest Γ also stand for the longer waves that the mesh misses, so their shares, and those of the lowest frequencies, depend on the mesh. The four-phonon rates are sampled at random, so the lifetime and share of a mode that is scattered mostly that way can be far off.", "Tunnelling between branches is in the conductivity, and is left out of the shares of the heat and of the medians.", "The grains' walls are taken to scatter every phonon. The values by axis within one grain have the bulk crystal's tunnelling.", "An element's sites are numbered in the order in which the structure lists them.", "The heat capacity and the diffusivity too are the vibrations' alone.", "Wavevectors q are in the reciprocal axes of the conventional cell.", "The remaining notes are on the crystal's structure and ground state.", "Without a U, the gap in r²SCAN+rVV10 of a compound with moments on an open d shell can be several times too narrow.", "r²SCAN+rVV10 can choose the wrong magnetic order, or give one to a crystal that really has none."], "caution": "Some of these results are doubtful; see the notes after them.", "values": {"conductivity_W_per_m_K": 3.7, "conductivity_by_axis_W_per_m_K": {"a": 4.2, "b": 6.1, "c": 0.74}, "principal_conductivities_W_per_m_K": [0.69, 4.2, 6.1], "isotopically_pure_conductivity_W_per_m_K": 3.7, "conductivity_in_100_nm_grains_W_per_m_K": 2.9, "conductivity_by_axis_within_one_100_nm_grain_W_per_m_K": {"a": 3.4, "b": 4.8, "c": 0.51}, "frequency_below_which_heat_is_carried_in_100_nm_grains_cm-1": {"50%": 83, "90%": 178}, "percent_of_heat_by_the_lowest_three_branches_in_100_nm_grains": 68, "lattice_thermal_diffusivity_mm2_per_s": 1.6, "isochoric_heat_capacity_MJ_per_m3_K": 2.23, "heat_carriers": {"median_free_path_nm": 14, "median_speed_km_per_s": 3.2, "median_lifetime_ps": 3.9, "percent_of_heat_capacity_that_carries_half_the_heat": 1.7}, "heat_carriers_along_the_best_direction": {"median_speed_km_per_s": 2.9, "median_lifetime_ps": 3.7, "percent_of_heat_capacity_that_carries_half_the_heat": 1.2}, "heat_carriers_along_the_worst_direction": {"median_speed_km_per_s": 1.8, "median_lifetime_ps": 21, "percent_of_heat_capacity_that_carries_half_the_heat": 0.06}, "frequency_below_which_heat_is_carried_cm-1": {"50%": 73, "90%": 168}, "percent_of_heat_by_frequency_cm-1": {"0 to 20": 10, "20 to 40": 15, "40 to 60": 19, "60 to 80": 14, "80 to 100": 10, "100 to 120": 8, "120 to 140": 7, "140 to 160": 5, "160 to 180": 5, "180 to 200": 3, "over 200": 5}, "percent_of_heat_by_branch": {"1": 27, "2": 24, "3": 23, "4": 6, "5": 4, "6": 3, "7 to 24": 13}, "modes_that_carry_the_most_heat": [{"branch": 1, "at": "q = (0, 1/17, 1/7)", "equivalent_wavevectors": 4, "frequency_cm-1": 20, "speed_km_per_s": 2.8, "lifetime_ps": 78, "percent_of_heat": 2.5}, {"branch": 2, "at": "q = (0, 1/17, 0)", "equivalent_wavevectors": 2, "frequency_cm-1": 18, "speed_km_per_s": 3.2, "lifetime_ps": 93, "percent_of_heat": 2.3}, {"branch": 2, "at": "q = (1/11, 0, 0)", "equivalent_wavevectors": 2, "frequency_cm-1": 19, "speed_km_per_s": 3.0, "lifetime_ps": 96, "percent_of_heat": 2.2}, {"branch": 3, "at": "q = (0, 1/17, 0)", "equivalent_wavevectors": 2, "frequency_cm-1": 38, "speed_km_per_s": 6.3, "lifetime_ps": 20, "percent_of_heat": 1.9}, {"branch": 3, "at": "q = (0, 1/17, 1/7)", "equivalent_wavevectors": 4, "frequency_cm-1": 41, "speed_km_per_s": 5.7, "lifetime_ps": 13, "percent_of_heat": 1.7}, {"branch": 3, "at": "q = (1/11, 1/17, 0)", "equivalent_wavevectors": 4, "frequency_cm-1": 49, "speed_km_per_s": 5.4, "lifetime_ps": 13, "percent_of_heat": 1.6}, {"branch": 3, "at": "q = (1/11, 1/17, −1/7)", "equivalent_wavevectors": 4, "frequency_cm-1": 49, "speed_km_per_s": 5.2, "lifetime_ps": 12, "percent_of_heat": 1.3}, {"branch": 3, "at": "q = (1/11, 1/17, 1/7)", "equivalent_wavevectors": 4, "frequency_cm-1": 51, "speed_km_per_s": 5.1, "lifetime_ps": 12, "percent_of_heat": 1.1}], "heat_capacity_weighted_anharmonic_linewidth_percent_of_frequency": 4.9, "that_linewidth_without_four_phonon_scattering_percent": 3.1, "cubic_forces_at_classical_thermal_displacements_percent_of_harmonic": 23, "four_phonon_percent_of_heat_carrying_phonons_scattering": 19, "tunnelling_percent_of_conductivity": 6}, "structure": {"cell": {"a": 4.859, "b": 3.341, "c": 8.851, "beta": 97.57}, "sites": [["V", "2e", 0.2143, 0.25, 0.3495], ["S", "2e", 0.0349, 0.25, 0.8182], ["S", "2e", 0.6263, 0.25, 0.8242], ["S", "2e", 0.7382, 0.25, 0.4535]], "relaxed_in": "r²SCAN+rVV10", "starting_structure": "a calculated one from the Alexandria database"}, "ground_state": {"method": "r²SCAN+rVV10", "program": "dft", "energy_above_hull_meV_per_atom": 23, "magnetic_order": "antiferromagnetic"}, "notes_on_the_results": {"notes": ["The direction of the lowest principal value lies 1° from the normal to a and b.", "The forces are those of the antiferromagnetic state that was calculated, at 0 K. Its spins then have less symmetry than the crystal, so the fit averages the force constants over their domains, and misses the harmonic forces by 1.2%. Heat that the spins carry is left out, and so is their scattering of phonons. That scattering would lower the lattice's part, above all where the spins are disordered. In our test at 300 K, MnF₂, MnO and MnTe, and NiO and Fe₂O₃ with a U, came out at 0.7 to 1.4 times their measured conductivities, but Cr₂O₃ at 3.4 times.", "The conductivity would be 34% higher without four-phonon scattering, and 2% lower in the relaxation-time approximation.", "Our own correction for the longest sound waves, which phono3py's mesh samples poorly, gives 9% of the conductivity.", "Tunnelling isn't calculated again for the mean values without four-phonon scattering, with one isotope of each element and in grains, but is held at 0.21 W/(m K).", "By the fitted force constants, the lowest optical mode at Γ is 81 cm⁻¹, with 92% of its kinetic energy on S (48% on S2 and 43% on S1); and the lowest mode of the waves that double the cell, at q = (0, 0, 1/2), is 19 cm⁻¹, moving the atoms mostly along a, with 65% of its kinetic energy on S (22% on S3 and 22% on S1) and 35% on V. Under 40 cm⁻¹ the fit can be off by tens of cm⁻¹, and can hide a weak instability.", "At 600 K its phonons are strongly damped. Heat then also shifts their frequencies, which is left out, and can change the value by a third or more.", "A separate calculation of its harmonic spectrum, by frozen waves, found no imaginary mode at its own wavevectors.", "The remaining notes are on the crystal's structure and ground state.", "Learned potentials relaxed some other structures of this formula and put them higher, and DFT didn't calculate them, so one may still be lower."]}, "run_times": {"this_property": ["Drawing of randomly displaced supercells: 2 s on 4 vCPUs (Intel Xeon).", "r²SCAN+rVV10 single point, 90 runs (spin-polarised): from 40 s (48 atoms, 24 k-points) to 5.9 min (80 atoms, 48 k-points) on 16 vCPUs, summing to 2.3 h.", "PBEsol+U single point, 4 runs (16 atoms, spin-polarised): from 8 s (24 k-points, light settings) to 12 s (32 k-points) on 4 vCPUs (AMD EPYC), summing to 37 s.", "PBEsol+U single point (16 atoms, 192 k-points, spin-polarised): 12 s on 16 vCPUs (AMD EPYC).", "PBEsol+U search for the lowest filling of the orbitals, 2 runs (16 atoms, 12 k-points, spin-polarised, light settings): 4 to 5 s each on 4 vCPUs (AMD EPYC).", "PBEsol+U relaxation, 2 runs (16 atoms, spin-polarised): 19 s (168 k-points, 2 steps) and 25 s (75 k-points, 9 steps) on 16 vCPUs (AMD EPYC).", "PBEsol+U single point with band energies, 3 runs (16 atoms, 168 k-points, spin-polarised): from 17 s (bands at 45 k-points) to 31 s (bands at 261 k-points) on 16 vCPUs (AMD EPYC), summing to 78 s.", "PBEsol+U DFPT permittivity and Born charges with their ground state (16 atoms, 90 k-points, 576-point k-mesh for the field's response in a reduced basis, spin-polarised): 7.0 min on 32 vCPUs (AMD EPYC).", "phono3py and FourPhonon, phonon Boltzmann transport with three-phonon scattering and randomly sampled four-phonon processes, after a fit of force constants to given forces (8 atoms, 1,309 three-phonon q-points): 5.5 min on 16 vCPUs (Intel Xeon).", "Together these used 43 vCPU-hours."]}}